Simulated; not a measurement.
{"material": "amorphous SiO₂/largely crystalline HfO₂ with an oxide layer of 50% Sc and 50% Sr", "family": "dipole layers between amorphous silica and largely crystalline hafnia", "design": {"dopant": "Sr", "codopant": "Sc", "share": 50}, "added_cations_1e14_per_cm2": {"Sc": 3.63, "Sr": 3.63}, "method": "Learned potentials made this structure. NEP89 quenched the two films, and PET-MAD relaxed them, and then, with every mass set to 25 u, melted the middle of the stack at 5000 K, held it at 3200 K for 4.5 ps, cooled it to 1400 K in 9 ps and then to 100 K, and relaxed it. r²SCAN at 500 eV (PAW, Γ point, dipole correction) then relaxed it for up to 12 steps, towards 0.12 eV/Å. Atoms tagged 0 stayed where the potentials put them, and those tagged 2 moved as one body. The undoped stacks' and crystalline oxides' values were calculated beforehand in the DFT code, with the same PAW files. A threshold shift is the vacuum step of a blank, which is the same stack with a layer of HfO₂, less this stack's.", "check_against_measurements": "This method missed its check: for six elements, differences between mean shifts were 0.32 V off, where 0.25 was allowed and predicting no change gives 0.44. That supports a large change's direction, and not its size. The other quantities are unchecked. Measured with Sc alone, in other stacks: −0.05 V for a whole film of its oxide, with fixed charge taken out (Adachi et al., ECS Transactions 11(4), 157, 2007). Measured with Sr alone, in other stacks: the most negative of five caps of unknown dose (Kirsch et al., Applied Physics Letters, 2008), whose shifts were 0.25 to 0.6 V in size (Sivasubramani et al., VLSI Symposium 2007).", "limits": "There is no silicon channel, gate metal or fixed charge, and the layer was put at the interface by hand. The potentials have no explicit long-range electrostatics. PET-MAD's energies favour large dipoles more than r²SCAN's do, so it probably exaggerates differences between layers. The slab's free faces can set its gap. The melt's height is fixed by an assumed volume for each oxide, which the added thickness mostly repeats.", "note": "This is one small glass. Its step scatters from glass to glass by 0.6 to 1.2 V, depending on the layer, so only the mean of many is a prediction. A state's shares are as the DFT code divides it among the atoms, and another division would give other shares.", "zero_of_the_shifts": "The blank only adds HfO₂ to HfO₂, which should shift nothing, yet its vacuum step lies 0.26 ± 0.05 V from that of the stack with no layer, for an unknown cause. So the zero of these shifts is unsure by about that much, and those from the blank were mostly more negative than the measured ones.", "threshold_shift_of_all_cells_V": {"mean": -0.715, "standard_error": 0.079, "cells": 128, "mean_from_the_stack_with_no_layer": -0.45}, "r2SCAN": {"vacuum_step_hafnia_less_silica_eV": -0.253, "slab_gap_eV": 4.406, "highest_filled_state_shares": {"O": 0.95, "Si": 0.01, "Hf": 0.04, "Sc": 0.0, "Sr": 0.0}, "lowest_empty_state_shares": {"O": 0.41, "Si": 0.0, "Hf": 0.58, "Sc": 0.01, "Sr": 0.01}, "threshold_shift_V": -1.524, "largest_force_left_eV_per_angstrom": 0.112, "dopants": {"Sc": {"effective_coordination_number": 4.56, "oxygen_bond_angstrom": 2.05, "share_of_its_oxygens_on_Si": 0.47, "share_of_its_oxygens_on_Hf": 0.53}, "Sr": {"effective_coordination_number": 5.38, "oxygen_bond_angstrom": 2.556, "share_of_its_oxygens_on_Si": 0.57, "share_of_its_oxygens_on_Hf": 0.57}}, "Si_O_Si_bridges": 39, "oxygens_on_one_Si": 18, "O_O_bonds": 0}, "structure_from_the_learned_potentials": {"cell_angstrom": [10.5, 10.5, 29.0], "elements": "O O Si O Si Si Si O O O O Si O O O O O O O Si O Si O Si O Si Si O O Si O Si O O O O O Si O O Si O Si Si O O Si O O O O Si Si O O O Si O Si O O O O O O O O Si O Si Si O O O O O Hf O O Hf Hf Hf O O Hf O O O O O Hf O O Hf Hf Hf Hf O O O O O Hf O Hf O O O Hf O O O O O O O Hf Hf Hf Hf Hf O Hf Hf O O O O O O Hf O O Hf O O O Hf O O Hf O O O Sc O Sr Sr O O O Sc O O O O Sr Sr O O Sc Sc", "tags": "101011100100100101101010100100100100001110111010000001001110011101100010112121111111211222211212121111211221211222221111112121111111211112211111111111111111111111", "positions_angstrom": [[3.465, 1.439, 10.047], [4.858, 1.587, 7.639], [5.118, 7.017, 9.51], [4.294, 5.002, 6.718], [10.278, 1.14, 10.597], [2.616, 0.253, 10.866], [3.095, 6.234, 16.03], [9.667, 4.363, 6.122], [8.791, 8.791, 8.265], [3.476, 9.423, 10.711], [9.619, 6.216, 7.785], [8.195, 3.984, 6.743], [4.477, 6.053, 10.691], [8.882, 0.385, 5.171], [7.023, 5.058, 6.387], [10.17, 2.681, 10.009], [2.601, 3.229, 5.906], [3.967, 5.003, 12.87], [7.65, 2.888, 10.898], [2.325, 1.642, 6.007], [4.545, 5.723, 16.478], [7.65, 1.052, 6.017], [5.955, 8.134, 10.275], [9.894, 7.629, 8.522], [4.235, 7.68, 12.767], [5.708, 5.776, 6.974], [1.197, 8.036, 6.246], [0.859, 6.217, 11.846], [0.794, 8.129, 7.843], [0.125, 5.529, 6.692], [8.116, 4.612, 14.018], [8.999, 10.402, 8.271], [2.305, 1.253, 7.61], [2.465, 3.044, 12.364], [0.942, 1.291, 5.264], [7.701, 0.554, 7.569], [5.988, 5.991, 8.562], [3.509, 1.893, 8.517], [9.177, 8.352, 16.953], [8.826, 6.763, 12.442], [6.586, 2.096, 11.916], [0.524, 9.231, 5.393], [7.797, 6.096, 13.542], [4.817, 6.258, 12.325], [7.068, 1.989, 13.539], [8.339, 3.732, 8.34], [3.978, 3.366, 12.873], [3.242, 3.494, 8.526], [4.696, 9.592, 7.083], [5.389, 7.23, 6.313], [7.774, 2.646, 5.964], [4.857, 0.524, 6.382], [4.173, 8.086, 6.99], [9.277, 4.985, 10.543], [3.883, 7.493, 8.484], [3.593, 0.827, 5.398], [8.773, 3.573, 9.931], [6.35, 6.145, 12.809], [9.87, 6.318, 11.281], [1.544, 5.079, 7.352], [6.196, 0.616, 5.483], [3.242, 7.731, 15.378], [2.342, 0.351, 12.451], [9.939, 7.465, 10.116], [0.556, 6.672, 5.625], [9.096, 0.342, 9.82], [2.313, 5.231, 15.029], [10.387, 0.167, 5.751], [2.803, 8.039, 6.13], [2.924, 4.26, 7.121], [9.368, 7.514, 15.528], [10.269, 0.291, 7.361], [10.132, 3.01, 19.197], [7.526, 9.398, 19.218], [6.144, 4.561, 22.006], [5.684, 7.958, 17.269], [1.869, 6.307, 22.982], [5.128, 6.381, 20.358], [6.949, 4.761, 17.572], [1.591, 6.536, 19.223], [8.723, 4.514, 18.743], [5.016, 8.846, 15.275], [6.048, 9.352, 13.67], [8.592, 8.034, 21.024], [9.554, 1.058, 22.76], [8.48, 0.972, 21.018], [2.035, 6.219, 17.32], [6.142, 1.06, 22.013], [8.34, 2.808, 23.107], [3.199, 8.059, 22.944], [7.032, 6.313, 21.387], [6.209, 10.253, 16.296], [4.444, 2.082, 16.765], [1.87, 9.804, 22.986], [4.102, 8.034, 21.145], [7.033, 2.809, 21.388], [5.792, 2.987, 17.982], [8.338, 6.303, 23.103], [0.509, 8.4, 19.336], [2.158, 4.644, 19.627], [9.042, 0.945, 15.349], [3.155, 7.935, 19.239], [9.556, 4.559, 22.747], [3.624, 9.944, 17.642], [8.568, 2.954, 15.092], [3.195, 1.056, 22.933], [0.118, 2.8, 22.044], [2.763, 1.16, 19.37], [7.033, 9.81, 21.391], [8.565, 4.67, 20.975], [2.666, 6.428, 21.146], [8.338, 9.804, 23.113], [0.117, 6.306, 22.047], [0.116, 9.804, 22.055], [6.142, 8.06, 22.014], [0.83, 4.554, 23.82], [4.016, 4.527, 20.939], [4.083, 1.09, 21.121], [0.739, 4.44, 15.973], [1.558, 2.844, 19.144], [5.547, 1.43, 15.155], [6.398, 0.548, 11.508], [9.555, 8.059, 22.756], [9.02, 7.889, 18.987], [3.197, 4.56, 22.932], [7.519, 6.453, 19.292], [6.101, 1.136, 18.69], [2.657, 9.755, 21.106], [9.328, 3.793, 16.813], [4.638, 4.433, 18.85], [5.621, 6.104, 18.142], [5.071, 9.771, 20.37], [0.829, 1.059, 23.829], [5.636, 9.796, 18.207], [10.088, 6.063, 18.83], [5.196, 2.957, 11.843], [3.998, 0.019, 15.059], [1.868, 2.806, 22.98], [0.828, 8.053, 23.827], [7.42, 3.068, 19.39], [2.135, 9.728, 19.021], [0.112, 3.234, 14.53], [1.731, 3.003, 17.164], [2.649, 2.786, 21.149], [2.741, 1.023, 16.541], [7.913, 7.177, 14.799], [8.295, 10.108, 13.251], [8.663, 1.109, 18.564], [1.142, 0.398, 10.151], [4.25, 2.664, 14.26], [10.137, 8.662, 14.609], [10.426, 10.226, 15.94], [10.1, 1.14, 12.202], [1.4, 0.661, 15.054], [0.883, 0.156, 17.693], [5.048, 2.776, 20.641], [2.229, 4.704, 10.67], [1.873, 8.137, 13.257], [6.92, 2.512, 16.25], [10.21, 6.178, 15.678], [5.235, 9.333, 11.682], [1.215, 1.75, 13.388]]}, "structure_after_r2SCAN": {"cell_angstrom": [10.5, 10.5, 29.0], "elements": "O O Si O Si Si Si O O O O Si O O O O O O O Si O Si O Si O Si Si O O Si O Si O O O O O Si O O Si O Si Si O O Si O O O O Si Si O O O Si O Si O O O O O O O O Si O Si Si O O O O O Hf O O Hf Hf Hf O O Hf O O O O O Hf O O Hf Hf Hf Hf O O O O O Hf O Hf O O O Hf O O O O O O O Hf Hf Hf Hf Hf O Hf Hf O O O O O O Hf O O Hf O O O Hf O O Hf O O O Sc O Sr Sr O O O Sc O O O O Sr Sr O O Sc Sc", "tags": "101011100100100101101010100100100100001110111010000001001110011101100010112121111111211222211212121111211221211222221111112121111111211112211111111111111111111111", "positions_angstrom": [[3.504, 1.332, 9.997], [4.858, 1.587, 7.639], [5.123, 7.036, 9.502], [4.294, 5.002, 6.718], [10.363, 1.11, 10.478], [2.618, 0.162, 10.765], [2.964, 6.016, 15.724], [9.667, 4.363, 6.122], [8.791, 8.791, 8.265], [3.463, 9.309, 10.7], [9.619, 6.216, 7.785], [8.195, 3.984, 6.743], [4.386, 6.167, 10.696], [8.882, 0.385, 5.171], [7.023, 5.058, 6.387], [10.283, 2.61, 9.805], [2.601, 3.229, 5.906], [4.114, 4.931, 12.874], [7.802, 2.94, 10.819], [2.325, 1.642, 6.007], [4.425, 5.493, 16.115], [7.65, 1.052, 6.017], [6.003, 8.155, 10.203], [9.894, 7.629, 8.522], [4.456, 7.663, 12.932], [5.708, 5.776, 6.974], [1.197, 8.036, 6.246], [0.995, 6.372, 11.805], [0.794, 8.129, 7.843], [0.125, 5.529, 6.692], [8.03, 4.517, 13.815], [8.999, 10.402, 8.271], [2.305, 1.253, 7.61], [2.518, 3.095, 12.069], [0.942, 1.291, 5.264], [7.701, 0.554, 7.569], [5.988, 5.991, 8.562], [3.509, 1.893, 8.517], [9.095, 8.288, 16.662], [8.898, 6.656, 12.344], [6.625, 2.13, 11.656], [0.524, 9.231, 5.393], [7.789, 6.004, 13.348], [4.859, 6.229, 12.298], [7.083, 1.914, 13.241], [8.339, 3.732, 8.34], [4.037, 3.309, 12.619], [3.242, 3.494, 8.526], [4.696, 9.592, 7.083], [5.389, 7.23, 6.313], [7.774, 2.646, 5.964], [4.857, 0.524, 6.382], [4.173, 8.086, 6.99], [9.617, 4.928, 10.457], [3.883, 7.493, 8.484], [3.593, 0.827, 5.398], [8.935, 3.572, 9.86], [6.443, 6.093, 12.466], [10.01, 6.324, 11.246], [1.544, 5.079, 7.352], [6.196, 0.616, 5.483], [3.094, 7.556, 15.201], [2.348, 0.348, 12.323], [9.947, 7.486, 10.105], [0.556, 6.672, 5.625], [9.104, 0.317, 9.822], [2.17, 5.039, 14.708], [10.387, 0.167, 5.751], [2.803, 8.039, 6.13], [2.924, 4.26, 7.121], [9.288, 7.451, 15.25], [10.269, 0.291, 7.361], [9.984, 2.81, 18.857], [7.391, 9.194, 18.905], [6.025, 4.356, 21.652], [5.53, 7.735, 16.934], [1.751, 6.102, 22.629], [5.003, 6.17, 20.005], [6.812, 4.55, 17.195], [1.458, 6.322, 18.92], [8.573, 4.318, 18.41], [4.932, 8.584, 14.977], [6.006, 9.733, 13.48], [8.477, 7.816, 20.672], [9.436, 0.853, 22.406], [8.367, 0.77, 20.661], [1.897, 5.936, 17.01], [6.024, 0.855, 21.659], [8.222, 2.603, 22.753], [3.08, 7.854, 22.59], [6.913, 6.108, 21.034], [6.112, 10.007, 16.032], [4.371, 1.842, 16.35], [1.751, 9.599, 22.632], [3.982, 7.821, 20.801], [6.914, 2.604, 21.034], [5.666, 2.758, 17.577], [8.22, 6.098, 22.749], [0.376, 8.187, 19.031], [2.004, 4.43, 19.302], [8.96, 0.805, 15.023], [3.011, 7.708, 18.895], [9.438, 4.354, 22.394], [3.504, 9.728, 17.374], [8.481, 2.816, 14.806], [3.076, 0.851, 22.58], [-0.001, 2.596, 21.69], [2.656, 0.965, 19.004], [6.914, 9.605, 21.037], [8.443, 4.468, 20.626], [2.548, 6.221, 20.808], [8.219, 9.599, 22.76], [-0.002, 6.101, 21.693], [-0.002, 9.599, 21.702], [6.023, 7.855, 21.661], [0.711, 4.349, 23.466], [3.892, 4.312, 20.585], [3.969, 0.892, 20.77], [0.62, 4.344, 15.764], [1.409, 2.628, 18.828], [5.549, 1.065, 14.744], [6.398, 0.623, 11.126], [9.436, 7.854, 22.402], [8.91, 7.681, 18.658], [3.078, 4.355, 22.578], [7.388, 6.244, 18.938], [5.934, 0.932, 18.377], [2.532, 9.553, 20.758], [9.212, 3.653, 16.51], [4.505, 4.195, 18.485], [5.482, 5.87, 17.795], [4.943, 9.557, 20.05], [0.71, 0.854, 23.476], [5.511, 9.577, 17.908], [9.956, 5.864, 18.471], [5.27, 3.04, 11.549], [3.858, -0.302, 14.804], [1.75, 2.6, 22.627], [0.709, 7.848, 23.474], [7.277, 2.864, 19.035], [1.997, 9.519, 18.711], [0.033, 3.144, 14.276], [1.615, 2.834, 16.864], [2.529, 2.573, 20.8], [2.697, 0.825, 16.293], [7.792, 7.135, 14.564], [8.372, 10.096, 12.917], [8.521, 0.901, 18.202], [1.166, 0.271, 10.014], [4.234, 2.317, 13.833], [10.061, 8.58, 14.314], [10.344, 10.13, 15.665], [10.199, 1.17, 12.07], [1.335, 0.544, 14.798], [0.723, -0.001, 17.446], [4.926, 2.58, 20.332], [2.175, 4.814, 10.533], [1.95, 8.388, 13.165], [6.84, 2.239, 15.907], [10.081, 6.09, 15.398], [5.298, 9.463, 11.522], [1.295, 1.82, 13.252]]}, "run_times": ["melt and quench of 2 cells with the learned potential PET-MAD, 64 runs (162 atoms): 1,805 to 4,701 s each on 4 vCPUs (AMD EPYC, Intel Xeon).", "r²SCAN relaxation, 128 runs (162 atoms): 118 to 1,779 s each on 16 vCPUs (AMD EPYC, Intel Xeon).", "HSE06 single point, 4 runs (162 atoms): 430 to 992 s each on 16 vCPUs (AMD EPYC, Intel Xeon)."]}